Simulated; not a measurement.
{"property": "formation energy and charge levels of a defect in a 2D semiconductor or insulator", "host": "monolayer WSSe (Janus 2H)", "formula": "WSSe", "defect": "Cu on a site of S", "symbol": "Cu_S", "series": ["Atoms on a site of S, in monolayer WSSe, with what is put in changing", "Monolayers with Cu on the site of an anion, with the host changing"], "method": "Plane-wave PAW DFT in our DFT code, on a free-standing monolayer that repeats only in its plane, with no symmetry and no vibrations. r²SCAN+rVV10 made 60 rough relaxations in a cell of 48 sites at one k-point, from different sites, remade bonds, random moves and net spins, and from the lowest neutral shapes among 120 relaxations in a learned potential. The search had no starts from the learned potential PET-MAD. In 3,051 other cases its starts gave a neutral form over 0.1 eV (4% of a typical gap) below the other first starts' in 1.0%, and such a form of another defect in 2.4%. That test covered only neutral states. r²SCAN+rVV10 relaxed the lowest few at each charge in the main cell of 108 sites at Γ, and HSE06, which has no dispersion here, relaxed the lowest few of those, and each charge's shape at the next. r²SCAN+rVV10 also tried HSE06's lowest. rev-vdW-DF2 relaxed only r²SCAN+rVV10's lowest, or failing that HSE06's. Each of these three functionals has its own lattice, which is held. Forces were brought under 0.025 eV/Å. The charges from −2 to +2 were tried. The screened hybrid is a single point on HSE06's structure. It is r²SCAN with a share of exact exchange that follows the sheet's calculated screening, from 7% at short range to 100% at long range. Spin–orbit coupling is only in the values that name it, which are single points with any moment along the normal. Each listed charge's lowest state in the main cell was tested by our DFT code's search for lower electronic states. A charged cell is corrected to a lone defect by our own form of the dielectric-slab correction (after Komsa and others, Phys. Rev. X 4, 031044), with r²SCAN+rVV10's static polarisabilities and the far atoms' potentials. The large cell has 243 sites. VASP 6.6.1 repeated r²SCAN+rVV10's structures as single points.", "lab_check_and_known_error": "This kind missed its lab check for levels, sites and ionisation energies, and passed it for the type of doping. The levels were measured by tunnelling in Mo and W dichalcogenides on substrates, while these sheets are free, and are themselves uncertain by 0.1 to 0.35 eV. With spin–orbit shifts added, HSE06's one-electron levels missed 21 measured depths by 0.30 eV on average (14% of the gap, against a mark of 10%), mostly by being shallower, and ordered 87% of clearly different pairs rightly. Its charge transition levels missed 12 by 0.29 eV (15%), the screened hybrid's by 0.27 (14%), and both ordered only 55% rightly. HSE06 had the measured type of doping in 24 of 26 cases, and the site, shape or spin in 10 of 14, some of them measured on thicker crystals, and two hosts' ionisation energies missed by 3% on average. Before doubtful measurements were set aside those were 25 of 29, 10 of 15 and, for three hosts, 6%. No formation energy was checked against a measurement. In r²SCAN+rVV10, and mostly in Mo and W dichalcogenides, a cell about twice as large moved formation energies and levels by 0.02 eV on average (under 1% of the mean energy or gap), though a shallow carrier's can move by 0.2. In that functional VASP repeated 49 formation energies to 0.02 eV on average (0.7% of their mean size), and 99 levels to under 0.01 eV (0.3% of the gap). In 59 cases from across this kind, a search with three times the starts found an HSE06 state that was over 0.1 eV lower (4% of a typical gap) at 10 of 195 charges, by up to 0.85 eV, though at none in a Mo or W dichalcogenide.", "definitions": "A defect counts as named while its guests stay near their sites and no other atom leaves its own by most of a bond. Other defects of the same atoms, such as swaps, weren't searched in full. Charge transition levels are thermodynamic, between the lowest shapes and spins found at each charge, and include the weakly screened energy of charging a sheet in vacuum. Of the band gaps, only the screened hybrid's and G₀W₀'s have that energy too, so a level just beyond another method's edge (a negative depth) can be inside a free sheet's gap. The screened hybrid's depths can be a few tenths of an eV too large, as its gap is mostly wider than G₀W₀'s and lacks spin–orbit coupling. A substrate or a dielectric would narrow the gap, and make donors and acceptors shallower. A carrier spreads over the cell if its mean weight on the outer half of the atoms is over 60% of that on all. A charge that is only such a carrier isn't counted, and a method that doesn't hold a charge has no value for its levels. A defect that is positive at mid-gap acts as a donor, and one that is negative as an acceptor, while a neutral one may still be a deep trap. There two charges are given where a level lies within 0.1 eV, and a neutral defect's spread carrier counts as given up. The screening length is 2π times the in-plane polarisability. One-electron levels are Kohn–Sham eigenvalues above that method's valence band, aligned by the far atoms with no charge correction. They're among the ten bands on either side of the last filled one, less those that spread over the cell. Without spin or spin–orbit coupling each holds two electrons. HSE06's solid reservoirs have r²SCAN+rVV10's cells, which are scaled to its own minimum unless they hold layers, chains or molecules. In a limit that is rich in one of the host's elements, the monolayer sets the other's, and no further compound is considered. A method in which the monolayer is unstable against its elements has no such limits. Heights count from the bent sheet, and nearest atoms are in Å from the defect's middle, with z along the normal. Moments are Hirshfeld's. A small v is a vacancy.", "notes": ["At the charge +2, r²SCAN+rVV10 didn't hold a further hole at the defect.", "In r²SCAN+rVV10 the level to the charge -2 lies well inside the conduction band, and isn't listed."], "host_values": {"vacuum": "Energies count from the mean of the two faces' vacuum levels. In HSE06 that of the S face, at positive z, lies 0.74 eV above the Se face's.", "lattice_constants_Å": {"HSE06": [3.222], "r²SCAN+rVV10": [3.234], "rev-vdW-DF2": [3.238]}, "bonds_in_HSE06_Å": {"W–S": [2.41], "W–Se": [2.52]}, "band_gap_eV": {"HSE06": 2.24, "screened hybrid": 2.76, "r²SCAN+rVV10": 1.85, "rev-vdW-DF2": 1.74, "r²SCAN+rVV10 with spin–orbit coupling": 1.58, "G₀W₀ from r²SCAN, on HSE06's structure": 2.54}, "valence_band_from_the_vacuum_eV": {"HSE06": -5.82, "screened hybrid": -6.12, "r²SCAN+rVV10": -5.67, "rev-vdW-DF2": -5.64, "r²SCAN+rVV10 with spin–orbit coupling": -5.43}, "static_screening_length_in_r²SCAN+rVV10_Å": 41.2, "formation_energy_eV_per_formula_unit": {"HSE06": -2.31, "r²SCAN+rVV10": -2.05, "rev-vdW-DF2": -1.95}}, "formation_energy_when_neutral_eV": {"from fcc Cu and α-S": {"HSE06": 3.87, "r²SCAN+rVV10": 4.21, "rev-vdW-DF2": 3.92, "r²SCAN+rVV10 in the large cell": 4.22, "r²SCAN+rVV10 in VASP": 4.21}}, "charge_with_the_Fermi_level_at_mid_gap": {"HSE06": "0", "screened hybrid": "0", "r²SCAN+rVV10": "0", "rev-vdW-DF2": "0"}, "charges_stable_within_the_gap": {"HSE06": [1, 0, -1], "screened hybrid": [1, 0, -1]}, "charge_transition_levels": [{"transition": "(+1/0)", "from_the_vacuum_eV": {"HSE06": -5.01, "screened hybrid": -5.05, "r²SCAN+rVV10": -5.06, "rev-vdW-DF2": -5.07, "r²SCAN+rVV10 with spin–orbit coupling": -5.04, "r²SCAN+rVV10 in the large cell": -5.06, "r²SCAN+rVV10 in VASP": -5.06}, "above_the_valence_band_eV": {"HSE06": 0.8, "screened hybrid": 1.07, "r²SCAN+rVV10": 0.61, "rev-vdW-DF2": 0.57, "r²SCAN+rVV10 with spin–orbit coupling": 0.39, "r²SCAN+rVV10 in the large cell": 0.61}, "below_the_conduction_band_eV": {"HSE06": 1.43, "screened hybrid": 1.7, "r²SCAN+rVV10": 1.24, "rev-vdW-DF2": 1.18, "r²SCAN+rVV10 with spin–orbit coupling": 1.19, "r²SCAN+rVV10 in the large cell": 1.24}}, {"transition": "(0/-1)", "from_the_vacuum_eV": {"HSE06": -4.02, "screened hybrid": -4.05, "r²SCAN+rVV10": -4.06, "rev-vdW-DF2": -4.06, "r²SCAN+rVV10 with spin–orbit coupling": -4.04, "r²SCAN+rVV10 in the large cell": -4.05, "r²SCAN+rVV10 in VASP": -4.06}, "above_the_valence_band_eV": {"HSE06": 1.8, "screened hybrid": 2.07, "r²SCAN+rVV10": 1.61, "rev-vdW-DF2": 1.58, "r²SCAN+rVV10 with spin–orbit coupling": 1.38, "r²SCAN+rVV10 in the large cell": 1.61}, "below_the_conduction_band_eV": {"HSE06": 0.44, "screened hybrid": 0.7, "r²SCAN+rVV10": 0.25, "rev-vdW-DF2": 0.17, "r²SCAN+rVV10 with spin–orbit coupling": 0.2, "r²SCAN+rVV10 in the large cell": 0.24}}], "agreement_of_the_methods": "HSE06, r²SCAN+rVV10 and rev-vdW-DF2 agree on the sign of the formation energy from the elements, and span 0.34 eV, or 8% of the largest. HSE06, screened hybrid, r²SCAN+rVV10 and rev-vdW-DF2 agree on its charge at mid-gap. From the vacuum, the 4 functionals' (+1/0) levels span 0.06 eV, or 3% of HSE06's gap. From the vacuum, the 4 functionals' (0/-1) levels span 0.04 eV, or 2% of HSE06's gap.", "states": [{"charge": 1, "method": "HSE06", "net_spin_μB": 0, "structure": "One Cu lies 0.37 Å outwards from a site of S, with 3 W at 2.66 Å.", "Bader_charges_e": ["Cu +0.13"], "one_electron_levels_in_the_gap_eV": {"HSE06": ["1.44 (×2): empty, 59% on W, 15% on Se, 14% on S, 12% on Cu"], "r²SCAN+rVV10 with spin–orbit coupling": ["0.75 (×2): empty", "0.84 (×2): empty"]}, "charge_correction_eV": 0.81, "nearest_atoms": ["Cu 0.00 0.00 1.93", "W 0.00 -1.83 0.00", "W -1.59 0.92 0.00", "W 1.59 0.92 0.00", "S 1.58 -2.74 1.57", "S 3.16 0.00 1.57", "S -1.58 2.74 1.57", "S 1.58 2.74 1.57", "S -3.16 0.00 1.57", "S -1.59 -2.74 1.57", "Se 0.00 0.00 -1.69"]}, {"charge": 0, "method": "HSE06", "net_spin_μB": 1, "structure": "One Cu lies 0.29 Å outwards and 0.07 Å sideways from a site of S, with 3 W at 2.62 Å.", "largest_moments_μB": ["W 0.36", "W 0.34", "Cu 0.11"], "Bader_charges_e": ["Cu +0.09"], "one_electron_levels_in_the_gap_eV": {"HSE06": ["0.88: up, filled, 58% on W, 15% on Se, 14% on S, 13% on Cu", "1.72: up, empty, 60% on W, 14% on S, 14% on Se, 13% on Cu", "1.83: down, empty, 59% on W, 14% on S, 14% on Se, 12% on Cu", "1.87: down, empty, 58% on W, 15% on Se, 14% on S, 12% on Cu"], "r²SCAN+rVV10 with spin–orbit coupling": ["0.69: filled", "1.07: empty", "1.12: empty", "1.21: empty"]}, "nearest_atoms": ["Cu 0.00 0.00 1.85", "W 1.63 0.94 0.03", "W 0.12 -1.84 -0.01", "W -1.54 1.02 -0.01", "S -1.50 -2.70 1.57", "S -3.09 0.06 1.57", "S 1.62 2.78 1.58", "S 3.22 0.02 1.58", "S -1.53 2.81 1.58", "S 1.67 -2.73 1.58", "Se 0.05 0.03 -1.67"]}, {"charge": -1, "method": "HSE06", "net_spin_μB": 2, "structure": "One Cu lies 0.21 Å outwards from a site of S, with 3 W at 2.59 Å.", "largest_moments_μB": ["W 0.48", "W 0.48", "W 0.48", "Cu 0.24"], "Bader_charges_e": ["Cu +0.04"], "one_electron_levels_in_the_gap_eV": {"HSE06": ["1.14 (×2): up, filled, 58% on W, 14% on Cu, 14% on S, 14% on Se", "2.22 (×2): down, empty, 62% on W, 15% on Se, 14% on S, 9% on Cu"], "r²SCAN+rVV10 with spin–orbit coupling": ["0.92: filled", "1.01: filled", "1.46: empty", "1.55: empty"]}, "charge_correction_eV": 0.73, "nearest_atoms": ["Cu 0.00 0.00 1.78", "W -1.64 0.95 0.01", "W 0.00 -1.89 0.00", "W 1.64 0.95 0.00", "S -1.59 2.76 1.58", "S 1.59 -2.76 1.58", "S 3.18 0.00 1.58", "S 1.59 2.76 1.58", "S -3.19 0.00 1.58", "S -1.59 -2.76 1.58", "Se 0.00 0.00 -1.64"], "next_states_found": [{"higher_by_eV": {"HSE06": 0.13}, "net_spin_μB": 0, "structure": "One Cu lies 0.21 Å outwards and 0.05 Å sideways from a site of S, with 3 W at 2.57 and 2.60 (×2) Å. Its moments are opposed (a broken-symmetry state), so this isn't a true gap between multiplets."}]}], "run_times": ["r²SCAN+rVV10 single point in our DFT code (48 atoms): 16 s on 4 vCPUs (AMD EPYC).", "r²SCAN+rVV10 rough relaxations of the search, up to eight in turn, in our DFT code, 14 runs (48 atoms): 78 to 2,323 s each on 4 vCPUs (AMD EPYC 9755).", "relaxations with a learned potential, and not DFT (48 atoms): 2 s on one shared H100.", "r²SCAN+rVV10 single point in our DFT code, 5 runs (108 atoms): 33 to 198 s each on 16 vCPUs (AMD EPYC, AMD EPYC 9755).", "r²SCAN+rVV10 relaxation in our DFT code, 7 runs (108 atoms): 103 to 697 s each on 16 vCPUs (AMD EPYC 9755).", "HSE06 single point in our DFT code (108 atoms): 14 s on one H200.", "HSE06 relaxation in our DFT code, 5 runs (108 atoms): 16 to 23 s each on one H100.", "HSE06 search for a lower electronic state in our DFT code, 3 runs (108 atoms): 40 to 54 s each on one H100.", "r²SCAN+rVV10 search for a lower electronic state in our DFT code, 4 runs (108 atoms): 494 to 2,045 s each on 16 vCPUs (AMD EPYC 9755).", "screened hybrid single point in our DFT code (108 atoms): 34 s on one H200.", "screened hybrid single point with a search for a lower electronic state in our DFT code, 3 runs (108 atoms): 39 to 89 s each on one H100.", "rev-vdW-DF2 single point in our DFT code (108 atoms): 26 s on 16 vCPUs (AMD EPYC).", "rev-vdW-DF2 relaxation with a search for a lower electronic state in our DFT code, 3 runs (108 atoms): 111 to 317 s each on 16 vCPUs (AMD EPYC 9755).", "r²SCAN+rVV10 spin–orbit single point in our DFT code (108 atoms): 15 s on one H200.", "r²SCAN+rVV10 spin–orbit single point with a search for a lower electronic state in our DFT code, 3 runs (108 atoms): 19 to 52 s each on one H100.", "r²SCAN+rVV10 single point in our DFT code (243 atoms): 15 s on one H200.", "r²SCAN+rVV10 relaxation in our DFT code, 3 runs (243 atoms): 20 to 35 s each on one H100."]}